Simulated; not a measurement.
{"formula": "RuO2", "space_group": "P4_2/mnm", "property": "shifts of the vibrations at Γ with pressure", "method": {"name": "harmonic modes at Γ, from force constants by displacements in r²SCAN, in cells with 2% less and more volume, with the shape and atoms relaxed, in the same magnetic order", "program": "The DFT code, with our own scripts for the modes and their slopes", "known_error": "In our only test on a metal, Sb, the slope was nearly twice the measured one, while in 14 insulators without moments, half of 62 measured slopes, all under 10 cm⁻¹ per GPa, were met within 0.4."}, "notes": ["A Grüneisen parameter is −d ln ν/d ln V, and a slope is that times the frequency over the bulk modulus, both at zero pressure and 0 K.", "In our tests, two codes' Grüneisen parameters differed by up to 0.15 for lines above 170 cm⁻¹, and mostly by up to 0.4 for those from 90 to 150, and none under 90 was compared.", "The k-points can move a metal's low modes far: in our tests a denser mesh raised one by half in one metal, and made a large imaginary one real in another.", "The remaining notes are on the crystal's structure and ground state.", "Without a U, r²SCAN can turn an insulating oxide or halide with moments into a metal.", "r²SCAN can give a metal moments that are too large, or that the real one lacks, and can choose the wrong order."], "caution": "Some of these results are doubtful; see the notes after them.", "structure": {"cell": {"a": 4.497, "c": 3.11}, "sites": [["Ru", "2a", 0, 0, 0], ["O", "4f", 0.3045, 0.3045, 0]], "relaxed_in": "r²SCAN", "starting_structure": "a measured one from the Crystallography Open Database"}, "values": {"highest_mode_slope_cm-1_per_GPa": 5.0, "highest_mode_gruneisen_parameter": 1.85, "least_gruneisen_parameter_of_modes_from_50_cm-1": -2.9, "modes": [{"frequency_cm-1": 178, "symmetry": "B1g", "allowed_in": "Raman", "gruneisen_parameter": -2.9, "slope_cm-1_per_GPa": -2.0, "kinetic_energy_and_motion": "O 100%"}, {"frequency_cm-1": 181, "symmetry": "B1u", "allowed_in": "neither Raman nor infrared", "gruneisen_parameter": 0.73, "slope_cm-1_per_GPa": 0.5, "kinetic_energy_and_motion": "Ru 94%"}, {"frequency_cm-1": 297, "symmetry": "Eu", "allowed_in": "infrared", "gruneisen_parameter": 1.62, "slope_cm-1_per_GPa": 1.8, "kinetic_energy_and_motion": "Ru 99%"}, {"frequency_cm-1": 402, "symmetry": "Eu", "allowed_in": "infrared", "gruneisen_parameter": 0.77, "slope_cm-1_per_GPa": 1.2, "kinetic_energy_and_motion": "O 86%"}, {"frequency_cm-1": 413, "symmetry": "A2g", "allowed_in": "neither Raman nor infrared", "gruneisen_parameter": 0.48, "slope_cm-1_per_GPa": 0.8, "kinetic_energy_and_motion": "O 100%"}, {"frequency_cm-1": 498, "symmetry": "A2u", "allowed_in": "infrared", "gruneisen_parameter": 1.64, "slope_cm-1_per_GPa": 3.1, "kinetic_energy_and_motion": "O 76%, Ru 24%; stretches Ru–O"}, {"frequency_cm-1": 523, "symmetry": "Eg", "allowed_in": "Raman", "gruneisen_parameter": 1.49, "slope_cm-1_per_GPa": 3.0, "kinetic_energy_and_motion": "O 100%; stretches Ru–O"}, {"frequency_cm-1": 566, "symmetry": "B1u", "allowed_in": "neither Raman nor infrared", "gruneisen_parameter": 1.31, "slope_cm-1_per_GPa": 2.8, "kinetic_energy_and_motion": "O 94%; stretches Ru–O"}, {"frequency_cm-1": 644, "symmetry": "Eu", "allowed_in": "infrared", "gruneisen_parameter": 2.26, "slope_cm-1_per_GPa": 5.6, "kinetic_energy_and_motion": "O 89%; stretches Ru–O"}, {"frequency_cm-1": 662, "symmetry": "A1g", "allowed_in": "Raman", "gruneisen_parameter": 2.15, "slope_cm-1_per_GPa": 5.5, "kinetic_energy_and_motion": "O 100%; stretches Ru–O"}, {"frequency_cm-1": 709, "symmetry": "B2g", "allowed_in": "Raman", "gruneisen_parameter": 1.85, "slope_cm-1_per_GPa": 5.0, "kinetic_energy_and_motion": "O 100%; stretches Ru–O"}], "bulk_modulus_GPa": 261, "percent_change_of_axes_for_1_percent_of_volume": {"a": 0.41, "c": 0.18}}, "measured": ["The measured highest Raman-active phonon that isn't an LO mode is 716 cm⁻¹, by Raman spectroscopy, on a single crystal (quoted by Angermann et al., arXiv:2310.18319, 2023).", "A measured frequency includes anharmonicity, which a harmonic one leaves out, and a mode that the measurement doesn't see can lie higher.", "Measured: bulk modulus 270 GPa.", "Measured: bulk modulus 270 GPa (rutile, K' assumed 4).", "Measured: bulk modulus 270 GPa (rutile, isothermal)."], "ground_state": {"method": "r²SCAN", "program": "dft", "energy_above_hull_meV_per_atom": 0, "magnetic_order": "antiferromagnetic"}, "notes_on_the_results": {"notes": ["If it's really a metal, free electrons largely hide the infrared lines.", "Its harmonic spectrum, by frozen waves, isn't settled, since shifts of the atoms by about 0.003 Å changed the energy or the moments by more than harmonic forces allow. So its stability isn't known, and the same may have spoilt the numbers here.", "The remaining notes are on the crystal's structure and ground state.", "The ground state leaves out spin–orbit coupling, which is strong on Ru, and can change or remove the moments, and with them the order and any gap."]}, "run_times": {"this_property": ["r²SCAN relaxation in a fixed cell, 6 runs (6 atoms, 1,408 k-points, spin-polarised): from 17 s (1 step) to 45 s (3 steps) on 16 vCPUs, summing to 2.6 min.", "r²SCAN finite-difference Γ-point phonons with their ground state, 3 runs (6 atoms, 1,408 k-points, spin-polarised): 3.6 to 4.8 min each on 16 vCPUs, summing to 13 min.", "Together these used 4.1 vCPU-hours."]}}